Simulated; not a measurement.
{"formula": "C3H7NO2S", "space_group": "P2_1/c", "property": "electric field gradients and quadrupole couplings", "method": {"name": "r²SCAN+rVV10", "program": "dft", "known_error": "In our tests on 74 crystals, 83 quadrupole couplings of various elements lay typically 10% from the measured ones, and within 25% four times in five, though small ones can be far off."}, "notes": ["The gradients are for atoms at rest. Vzz is the tensor's principal value of largest size. A coupling is the size of eQVzz/h, for the isotope's tabulated quadrupole moment Q (Stone, IAEA, INDC(NDS)-0833, 2021). A site's number counts its element's sites in the structure's order.", "Our tests had no ²H, and no ¹⁴N in a molecule. Where water or a CH₃, NH₃ or NH₄ group turns, a measured coupling is an average, and can be far smaller.", "The remaining notes are on the crystal's structure and ground state.", "In a crystal of molecules, the gap in r²SCAN+rVV10 was typically 35 to 45% narrower than by G₀W₀ in our tests."], "structure": {"cell": {"a": 12.453, "b": 4.635, "c": 9.764, "beta": 107.94}, "sites": [["C", "4e", 0.1413, 0.1336, 0.2268], ["C", "4e", 0.1984, 0.5493, 0.8604], ["C", "4e", 0.3096, 0.0965, 0.4391], ["H", "4e", 0.0399, 0.5951, 0.8848], ["H", "4e", 0.1263, 0.1354, 0.5057], ["H", "4e", 0.1438, 0.729, 0.0251], ["H", "4e", 0.2105, 0.732, 0.3272], ["H", "4e", 0.2936, 0.3126, 0.4724], ["H", "4e", 0.3607, 0.1116, 0.3667], ["H", "4e", 0.4698, 0.4058, 0.147], ["O", "4e", 0.0858, 0.153, 0.745], ["O", "4e", 0.1582, 0.0621, 0.1107], ["N", "4e", 0.1225, 0.5609, 0.9513], ["S", "4e", 0.3876, 0.6038, 0.1008]], "relaxed_in": "r²SCAN+rVV10", "starting_structure": "a measured one from the Crystallography Open Database"}, "values": {"sites": {"C1": {"Vzz_1e21_V_per_m2": 3.73, "asymmetry": 0.18}, "C2": {"Vzz_1e21_V_per_m2": 3.13, "asymmetry": 0.34}, "C3": {"Vzz_1e21_V_per_m2": 2.85, "asymmetry": 0.5}, "H1": {"Vzz_1e21_V_per_m2": 2.28, "asymmetry": 0.08, "isotope": "2H", "quadrupole_coupling_size_MHz": 0.157, "highest_NQR_line_MHz": 0.121}, "H2": {"Vzz_1e21_V_per_m2": 2.2, "asymmetry": 0.07, "isotope": "2H", "quadrupole_coupling_size_MHz": 0.152, "highest_NQR_line_MHz": 0.117}, "H3": {"Vzz_1e21_V_per_m2": 2.48, "asymmetry": 0.06, "isotope": "2H", "quadrupole_coupling_size_MHz": 0.172, "highest_NQR_line_MHz": 0.131}, "H4": {"Vzz_1e21_V_per_m2": 2.65, "asymmetry": 0.05, "isotope": "2H", "quadrupole_coupling_size_MHz": 0.183, "highest_NQR_line_MHz": 0.14}, "H5": {"Vzz_1e21_V_per_m2": 2.72, "asymmetry": 0.04, "isotope": "2H", "quadrupole_coupling_size_MHz": 0.188, "highest_NQR_line_MHz": 0.143}, "H6": {"Vzz_1e21_V_per_m2": 2.75, "asymmetry": 0.03, "isotope": "2H", "quadrupole_coupling_size_MHz": 0.19, "highest_NQR_line_MHz": 0.144}, "H7": {"Vzz_1e21_V_per_m2": 2.17, "asymmetry": 0.16, "isotope": "2H", "quadrupole_coupling_size_MHz": 0.15, "highest_NQR_line_MHz": 0.118}, "O1": {"Vzz_1e21_V_per_m2": -12.9, "asymmetry": 0.43, "isotope": "17O", "quadrupole_coupling_size_MHz": 7.97, "highest_NQR_line_MHz": 2.31}, "O2": {"Vzz_1e21_V_per_m2": -12.0, "asymmetry": 0.61, "isotope": "17O", "quadrupole_coupling_size_MHz": 7.46, "highest_NQR_line_MHz": 2.11}, "N": {"Vzz_1e21_V_per_m2": 3.12, "asymmetry": 0.16, "Vzz_axis": "towards a neighbouring C", "isotope": "14N", "quadrupole_coupling_size_MHz": 1.54, "highest_NQR_line_MHz": 1.22}, "S": {"Vzz_1e21_V_per_m2": -25.4, "asymmetry": 0.61, "isotope": "33S", "quadrupole_coupling_size_MHz": 42.6, "highest_NQR_line_MHz": 22.6}}}, "ground_state": {"method": "r²SCAN+rVV10", "program": "dft", "energy_above_hull_meV_per_atom": 124, "magnetic_order": "none"}, "notes_on_the_results": {"notes": ["By Löwdin's projections, N's p orbital along the axis of Vzz holds 1.26 electrons, and the two across it 1.43 each on average. These counts move charge from anions to cations, so they compare only between sites with like neighbours, and to about 0.03 electron. In our tests an imbalance of under 0.2 electron followed the gradient poorly."]}, "run_times": {"this_property": ["r²SCAN+rVV10 single point with electric field gradients (56 atoms, 70 k-points): 17 s on 16 vCPUs (Intel Xeon).", "r²SCAN+rVV10 single point (56 atoms, 70 k-points): 14 s on 16 vCPUs (AMD EPYC).", "Together these used 8.3 vCPU-minutes."]}}